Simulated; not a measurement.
{"film": "amorphous Ga₂O₃", "defect": "one H in an oxygen vacancy", "method": "Plane-wave PAW DFT in VASP 6.6.1, with the potentials In_d, Ga_d_GW, Zn, O and H, at 450 eV, in a periodic amorphous cell of about 72 metal atoms, made self-consistent at the one k-point (¼, ¼, ¼). Each run begins with a rough one in PBEsol, which in a charged cell gives a BRMIX warning, as it starts from neutral atoms. Every run is a single point at a structure that r²SCAN relaxed in our DFT code, in a cell that a learned potential had quenched. A defect's structure is a minimum from a search about one site. It needn't be the lowest there, nor its charge the stable one. The cell has one defect for about 100 O, and a uniform background cancels any charge. Its O are matched to the perfect film's by the least movement, which also names any vacant site, and a distance from the defect is from the nearest of that site and its H. r²SCAN and LAK are meta-GGAs, and HSE06 is a screened hybrid. A shift is a core electron's binding energy, as XPS sees it, less its element's mean in the perfect cell. An initial-state shift has no hole, and is that of the depth of r²SCAN's 1s level, for the metals too. A shift with the hole comes from the cost in total energy of taking an electron from one atom's O 1s, In 3d, Ga 2p or Zn 2p shell and out of the cell, while the valence electrons relax, without spin, and the atoms and the other core electrons are held. That cost less the 1s level's depth is set against its mean over eight O, or two atoms of that metal, drawn at random from the perfect cell, and the difference is added to the initial-state shift. A defect's cell is aligned with the perfect one on the levels of the half of the atoms that lie furthest from the defect. The atoms described are any hydroxyl's O, the nearest metal to any H on metal and, where electrons are trapped, the nearby metal or pair of metals whose spheres gain most s electrons in r²SCAN. Beside an H, those must also match the metals that hold the electrons in our DFT code. If that leaves no O or no metal, the most changed one is added, which is that within 4 Å whose 1s level the defect moves most, up or down. In, Ga and Zn count as bonded to O within 2.65, 2.35 and 2.5 Å, and to H within 2.45, 2.2 and 2.25, and H to O within 1.3.", "film's_making": "The film is modelled by 8 cubic, periodic and stoichiometric cells of 180 atoms, with no surface and no hydrogen of their own. A learned potential cooled each from a melt, at 10 K/ps from 1,900 to 700 K, at no pressure. r²SCAN relaxed the cells to zero pressure, though a cube keeps a shear stress of about 1 GPa, and aged them: it put a vacancy (neutral, and +2) or a proton at each O, or a hydride beside each metal atom, relaxed, undid that and relaxed again, and kept any form that was over 0.04 eV lower with no O–O or metal–metal bond. A wider search can still find lower ones. A sputtered or ALD film isn't made so, and its structure may differ.", "known_errors": "An initial-state shift can have the wrong sign beside a defect: in our first 450 or so defects, r²SCAN's hole added 0.4 to 1.0 eV at a hydroxyl, and took 0.3 to 1.0 eV from a metal with trapped electrons, 0.2 ± 0.1 from a hydride's metal and 0.1 ± 0.2 from an O beside a vacancy. Beside a charged defect that was alone, with no free carriers, the shifts would be roughly 0.2 eV higher for each positive charge and lower for each negative one, which can be 100% of them, and that isn't added. The few drawn atoms leave the zero of the shifts with a hole unsure by about 0.04 eV, or 8% of a shift of 0.5 eV. In five defects' cells, a cutoff of 600 eV or four k-points moved r²SCAN's shifts by at most 0.01 eV, or 2% of their mean size. Between gases, such shifts were within about 5% of those of PySCF with all electrons, though each metal had only two or three gases. No larger cell was tried, and no second code has repeated a film.", "lab_check": "Against hydroxyls' measured O 1s shifts in eight crystalline hydroxides and oxyhydroxides, r²SCAN's were 14% (0.16 eV) off on average, mostly too small, which passes our bar of 25%. LAK's and HSE06's were 12% off. In amorphous InGaZnO₄, ZnGa₂O₄ and ZnAl₂O₄, seven separations of O 1s from a metal's line, less the same in that metal's own oxide, were 92% (0.23 eV) off in r²SCAN, which misses that bar, though the sources themselves scatter by 0.1 to 0.3 eV. The shifts of metal–metal bonds in GaSe and InSe had the right sign and were 33% too small, but are too few for a test. No shift at a vacancy or a hydride was checked.", "series": "XPS shifts: single H atoms in oxygen vacancies in amorphous Ga₂O₃", "cell": {"name": "cell 4, site 93, from a later search", "atoms_with_no_defect": "Ga72 O108", "side_Å": 12.82, "film's_density_g/cm³": 5.26}, "charge": "−1", "hydrogen_is": "H on metal", "metals_about_the_vacant_site_in_the_perfect_film": "Ga4", "atoms_within_4_Å_of_the_defect_or_described_below,_by_their_numbers_in_this_cell,_xyz_in_Å": "the vacant site: 0.63 -2.23 1.11; H 179: 0.00 0.00 0.00; Ga 41: 1.38 -1.07 1.78; Ga 57: -0.77 1.01 -1.04; Ga 31: 1.47 -3.54 1.92; Ga 45: -1.28 -1.11 0.63; Ga 38: 0.80 -3.17 -0.97; O 94: -0.46 -0.42 2.26; O 157: -2.35 0.23 -0.11; O 171: 1.00 1.68 -1.40; O 113: 2.14 -3.86 0.14; O 131: -0.85 -2.31 -0.82; O 176: 1.72 -1.43 -1.30; O 79: 2.29 0.41 1.25; O 88: -0.14 -3.30 3.41; O 85: -0.53 -0.03 -2.62; Ga 2: 2.31 1.55 -0.11; O 110: 2.02 -1.17 3.57; O 139: -2.39 -2.32 1.52; O 135: 0.63 -5.24 2.01; Ga 14: -0.54 1.34 2.87; O 129: -1.61 2.71 -0.81; Ga 10: -1.81 -2.51 3.29; Ga 53: 1.36 -0.64 -3.01; O 134: -0.27 -4.94 -0.77; O 125: 2.97 -3.88 3.05; O 174: -1.07 2.79 1.82; Ga 16: 0.56 -6.05 0.40; Ga 9: -0.80 -5.14 3.26; Ga 7: 3.50 -1.85 -1.51; Ga 49: 2.77 -2.62 4.39", "about_this_form": ["Its H is bonded as at charge +1, and metals nearby trap the two further electrons. Except in Ga-rich films with no In, such forms nearly always lie over their site's form at +1 in HSE06, even with the Fermi level at the conduction edge."], "atoms": [{"line": "O 1s of atom 110", "is": "the most changed O within 4 Å", "neighbours_(and_how_many_O_each_metal_has)": "Ga at 1.81 Å (4 O), Ga at 1.83 Å (4 O), Ga at 1.90 Å (3 O)", "from_the_defect_Å": 3.01, "in_the_perfect_film": "Ga at 1.85 Å (4 O), Ga at 1.85 Å (4 O), Ga at 1.86 Å (4 O)", "moved_from_there_Å": 0.13, "initial-state_shift_in_r²SCAN_eV": -0.23, "of_which_the_change_from_the_perfect_film_eV": -0.65, "shift_with_the_hole_eV": {"r²SCAN": -0.1, "LAK": -0.13, "HSE06": -0.11}}, {"line": "Ga 2p of atom 57", "is": "the nearest metal to an H on metal", "neighbours": "O at 1.91, 1.91, 1.92 and 1.99 Å; H at 1.64 Å; nearest metal Ga at 2.75 Å", "from_the_defect_Å": 1.64, "in_the_perfect_film": "O at 1.85, 1.87, 1.87 and 1.88 Å; nearest metal Ga at 2.95 Å", "moved_from_there_Å": 0.24, "initial-state_shift_in_r²SCAN_eV": -0.09, "of_which_the_change_from_the_perfect_film_eV": -0.55, "shift_with_the_hole_eV": {"r²SCAN": -0.27, "LAK": -0.28, "HSE06": -0.28}}, {"line": "Ga 2p of atom 41", "is": "a metal with a share of the trapped electrons", "neighbours": "O at 1.82, 1.90 and 2.01 Å; nearest metal Ga at 2.48 Å", "from_the_defect_Å": 1.53, "in_the_perfect_film": "O at 1.77, 1.85, 1.86 and 1.87 Å; nearest metal Ga at 2.90 Å", "moved_from_there_Å": 0.38, "s_electrons_gained_in_r²SCAN": 0.11, "initial-state_shift_in_r²SCAN_eV": -0.44, "of_which_the_change_from_the_perfect_film_eV": -0.36, "shift_with_the_hole_eV": {"r²SCAN": -0.9, "LAK": -0.96, "HSE06": -0.95}}, {"line": "Ga 2p of atom 31", "is": "a metal with a share of the trapped electrons", "neighbours": "O at 1.90, 1.91, 1.93 and 2.21 Å; nearest metal Ga at 2.48 Å", "from_the_defect_Å": 1.76, "in_the_perfect_film": "O at 1.86, 1.86, 1.93, 1.94 and 2.08 Å; nearest metal Ga at 2.92 Å", "moved_from_there_Å": 0.26, "s_electrons_gained_in_r²SCAN": 0.09, "initial-state_shift_in_r²SCAN_eV": -0.25, "of_which_the_change_from_the_perfect_film_eV": -0.18, "shift_with_the_hole_eV": {"r²SCAN": -0.66, "LAK": -0.72, "HSE06": -0.71}}], "other_atoms_within_4_Å": {"columns": "the atom (and its neighbours), its distance from the defect in Å, its initial-state shift in r²SCAN, and the change in that from the perfect film, in eV", "rows": ["Ga 45 (4 O and 1 H, was 5 O) 1.81 0.01 -0.07", "Ga 38 (5 O, was 6 O) 2.29 -0.25 0.26", "O 94 (Ga3) 2.35 0.19 -0.13", "O 157 (Ga3) 2.36 -0.17 -0.44", "O 171 (Ga3) 2.41 -0.33 -0.53", "O 113 (Ga3) 2.43 -0.42 0.33", "O 131 (Ga3) 2.44 0.12 0.33", "O 176 (Ga3) 2.59 -0.11 -0.04", "O 79 (Ga2) 2.64 -0.99 -0.52", "O 88 (Ga3) 2.65 -0.60 -0.33", "O 85 (Ga3) 2.67 -0.32 -0.16", "Ga 2 (4 O) 2.79 -0.51 -0.21", "O 139 (Ga3) 3.05 -0.13 -0.19", "O 135 (Ga3) 3.15 -0.20 -0.10", "Ga 14 (4 O) 3.21 0.24 0.04", "O 129 (Ga3) 3.26 -0.02 -0.16", "Ga 10 (4 O) 3.29 -0.11 -0.18", "Ga 53 (5 O) 3.36 -0.09 -0.10", "O 134 (Ga3) 3.43 -0.23 0.05", "O 125 (Ga3) 3.46 -0.02 -0.27", "O 174 (Ga3) 3.50 0.23 0.03", "Ga 16 (4 O) 3.89 -0.38 0.06", "Ga 9 (5 O) 3.90 -0.30 -0.09", "Ga 7 (4 O) 3.90 0.14 0.03", "Ga 49 (4 O) 3.93 0.00 -0.26"]}, "initial-state_shifts_in_r²SCAN_of_the_cell's_107_O": {"mean_change_from_the_perfect_film_of_the_16_within_4_Å_eV": -0.17, "greatest_eV": {"here": 0.88, "at_the_same_sites_in_the_perfect_film": 0.87}, "number_over_+0.8_eV": {"here": 2, "at_the_same_sites_in_the_perfect_film": 2}}, "rough_addition_to_the_shifts_beside_the_defect_if_it_were_alone,_with_no_background_or_free_carriers,_as_a_point_charge_in_the_film's_calculated_static_permittivity_eV": -0.24, "mean_seconds_for_one_hole_on_16_vCPUs,_with_the_last_two_starting_from_r²SCAN's_orbitals": {"the start in PBEsol": 283, "r²SCAN": 357, "LAK": 334, "HSE06": 2640}, "run_times": ["r²SCAN ground state, with core levels and field gradients, in VASP, 2 runs (180 atoms): 473 to 483 s each on 16 vCPUs (Intel Xeon).", "single points with a core hole in r²SCAN, then LAK, then HSE06, in VASP, 4 runs (180 atoms): 2,585 to 4,689 s each on 16 vCPUs (AMD EPYC, Intel Xeon).", "LAK ground state, with core levels and field gradients, in VASP (180 atoms): 1,015 s on 16 vCPUs (AMD EPYC).", "HSE06 ground state, with core levels and field gradients, in VASP (180 atoms): 2,757 s on 16 vCPUs (AMD EPYC)."]}